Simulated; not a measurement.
{"formula": "Sc6Ge2Se3S", "space_group": "C2/m", "property": "plasma frequency and Fermi velocity", "method": {"name": "r²SCAN", "program": "The DFT code and BoltzTraP2 26.3.1", "known_error": "In our tests on 28 metals, its plasma frequencies missed the measured ones by 13% in the median and were mostly too high, most of all in the magnets Fe and FeSn, at 1.7 and 2.6 times the measured."}, "notes": ["BoltzTraP2 interpolated the bands from 614 irreducible k-points. The sums over the Fermi surface are at 300 K, without spin–orbit coupling. The plasma frequency is Drude's, unscreened. All electrons are taken to have one mean free path λ, which isn't calculated. Correlations that make electrons heavier are left out."], "values": {"plasma_frequency_eV": 3.66, "rms_fermi_velocity_1e5_m_per_s": 5.74, "resistivity_times_mean_free_path_1e-16_ohm_m2": 22.1, "lowest_plasma_frequency_eV": 3.22, "highest_plasma_frequency_eV": 3.91, "resistivity_times_mean_free_path_along_best_axis_1e-16_ohm_m2": 19.4, "resistivity_times_mean_free_path_along_worst_axis_1e-16_ohm_m2": 27.2}, "structure": {"cell": {"a": 16.846, "b": 3.836, "c": 7.746, "beta": 103.88}, "sites": [["Sc", "4i", 0.1633, 0, 0.5926], ["Sc", "4i", 0.1686, 0, 0.0753], ["Sc", "4i", 0.4947, 0, 0.26], ["Ge", "4i", 0.3335, 0, 0.1681], ["Se", "2a", 0, 0, 0], ["Se", "4i", 0.3351, 0, 0.665], ["S", "2c", 0, 0, 0.5]], "relaxed_in": "r²SCAN", "starting_structure": "a calculated one from the Alexandria database"}, "ground_state": {"method": "r²SCAN", "program": "dft", "energy_above_hull_meV_per_atom": 12, "magnetic_order": "none"}, "notes_on_the_results": {"notes": ["The plasma frequency is 3.91 eV at 12° from [101], 3.82 along b and 3.22 at 25° from c, with a root mean square of 3.66. On their own k-mesh, these sums have 0.32 states per eV and atom at the Fermi level.", "The resistivity times λ is 19.4 × 10⁻¹⁶ Ω m² along b, 20.9 at 17° from [101] and 27.2 at 25° from [10−1], with a harmonic mean of 22.1."]}, "run_times": {"this_property": ["r²SCAN single point with band energies, 5 runs (12 atoms, 200 k-points): from 9 s (bands at 86 k-points) to 30 s (bands at 614 k-points) on 16 vCPUs (AMD EPYC), summing to 95 s.", "BoltzTraP2, band interpolation and Boltzmann transport, 3 runs (12 atoms, 5 bands): from 4 s (86 irreducible k-points) to 5 s (614 irreducible k-points) on 4 vCPUs (AMD EPYC), summing to 14 s.", "Together these used 26 vCPU-minutes."]}}